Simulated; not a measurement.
{"formula": "ScNiCu2", "space_group": "I4/mmm", "property": "optical response and colour of a metal", "method": {"name": "r²SCAN", "program": "dft", "known_error": "In our tests on 21 metals, its reflectance near 633 nm missed the measured one by 4 percentage points in the median, but by 19 to 28 in copper, TiN and AuAl₂, and in an earlier test by 38 in VN."}, "notes": ["The spectrum is that of independent particles, without local fields or spin–orbit coupling. The free electrons' damping isn't calculated, but taken as 0.1 eV. The transitions between bands are smeared by 0.1 eV, and their lifetimes, which would smooth peaks and dips, are left out.", "A reflectance is a flat surface's at normal incidence, and the colour is that of its mirror reflection in daylight. They and ε are means over polarisations. The film is free-standing and has that mean ε, and the sunlight is AM1.5G. The sphere is far smaller than the wavelength, and a value for a range is a mean over photon energy.", "r²SCAN puts the filled d bands of Cu too high, so any transitions from them begin too low, in a true metal by some tenths of an eV.", "The lowest plasmon is taken as the first energy at which ε₁ rises through zero with an ε₂ under 2, or under 5 if that zero is sharp. The strongest peak of energy loss can lie far higher. Over 8 eV ε₁ often grazes zero, so the plasmon can be many eV wide, and another zero could have counted. Its energy hasn't been tested against measurement."], "values": {"unscreened_plasma_energy_of_free_electrons_eV": 4.72, "least_unscreened_plasma_energy_over_polarisations_eV": 3.98, "polarisation_of_plasmon_and_onset": "across c", "lowest_plasmon_eV": 13.57, "interband_onset_eV": null, "reflectance_percent": {"450 nm": 53, "550 nm": 53, "633 nm": 54, "650 nm": 54}, "permittivity_at_633_nm": {"ε1": 6.1, "ε2": 25}, "interband_ε2": {"0.5 eV": 11, "0.75 eV": 9.4, "1 eV": 9.7, "1.25 eV": 13, "1.5 eV": 22, "2 eV": 24, "3 eV": 20, "5 eV": 8.1}, "colour_CIELAB": {"L*": 78, "a*": 1, "b*": 0, "C*": 1}, "sunlight_absorbed_by_an_opaque_piece_percent": 47, "daylight_through_a_10_nm_film_percent": 21, "width_of_hyperbolic_range_eV": 0.0, "absorption_of_a_small_sphere_in_water_um2_per_um3": {"400 to 700 nm": 11, "700 to 1350 nm": 4.9}, "mean_interband_ε2_from_800_to_2500_nm": 12}, "structure": {"cell": {"a": 3.628, "c": 8.035}, "sites": [["Sc", "2a", 0, 0, 0], ["Ni", "2b", 0, 0, 0.5], ["Cu", "4d", 0, 0.5, 0.25]], "relaxed_in": "r²SCAN", "starting_structure": "a calculated one from the Alexandria database"}, "ground_state": {"method": "r²SCAN", "program": "dft", "energy_above_hull_meV_per_atom": 58, "magnetic_order": "none"}, "notes_on_the_results": {"notes": ["The free electrons' plasma energy is 4.72 eV (5.1 across c and 4.0 along c). The plasmon is given for light polarised across c, where the crystal conducts best. That polarisation's ε₁ first rises through zero at 1.00 eV, but with an ε₂ of 13 that is too damped to count as a plasmon. The lowest zero that is sharp, or has little loss, is the plasmon at 13.57 eV.", "Up to 8 eV, the mean ε₂ of the transitions between bands has a local peak of 25 at 1.8 eV. For light polarised across c, the ε₂ of the transitions between bands is already over 1 at 0.3 eV, the lowest energy that is looked at, so no onset is given. A clear window, in which it stays under 1 just above the plasmon, is looked for only where the plasmon lies under 5 eV.", "At 633 nm, by axis, ε is 1.8 + 29i across c and 15 + 16i along c. Depending on the polarisation, it reflects 59% across c and 45% along c, a contrast of 13 points by the unrounded values.", "Between 0.5 and 5 eV, a small sphere of it in water absorbs with its most prominent peak at 0.97 eV, where its cross-section for each volume is 7.5 μm² per μm³ and ε is −2.3 + 13i for the polarisation that absorbs most. By 5 eV that cross-section has risen further, to 65. The sphere's plasmon needs ε₁ near −3.5 and a small ε₂.", "From 2.04 eV to 3.15 eV, ε₁ is negative for one polarisation and positive for another, and that is the widest of several such stretches. But to count as hyperbolic it has to be larger in size than ε₂ in both, and no such range is 0.05 eV wide. Within that stretch it comes nearest at 2.56 eV, where ε is −1.9 + 19i across c and 15 + 21i along c."]}, "run_times": {"this_property": ["r²SCAN single point with independent-particle optics (4 atoms, 1,152 k-points, 288-point k-mesh for the optics, 63 bands, k·p interpolation between the k-points): 27 s on 4 vCPUs (AMD EPYC)."]}}